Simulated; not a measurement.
{"formula": "CsCuSnF6", "space_group": "P312", "property": "band gap", "method": {"name": "HSE06, without phonons or spin–orbit coupling, but for the values that name the coupling", "program": "dft", "known_error": "In our tests on 80 compounds of Cu or Ag, HSE06 missed the measured gap by 0.35 eV on average, and was usually too narrow."}, "notes": ["The change that spin–orbit coupling makes to the gap is from HSE06 made self-consistent with it."], "values": {"band_gap_eV": 2.39, "gap_type": "direct", "valence_top_at": "Γ", "conduction_bottom_at": "Γ", "least_direct_gap_eV": 2.39, "band_gap_with_spin_orbit_eV": 2.34, "least_direct_gap_with_spin_orbit_eV": 2.34}, "structure": {"cell": {"a": 5.694, "c": 6.408}, "sites": [["Cs", "1a", 0, 0, 0], ["Cu", "1d", "1/3", "2/3", 0.5], ["Sn", "1f", "2/3", "1/3", 0.5], ["F", "6l", 0.396, 0.0342, 0.6761]], "relaxed_in": "r²SCAN", "starting_structure": "a calculated one from the Alexandria database"}, "ground_state": {"method": "r²SCAN", "program": "dft", "energy_above_hull_meV_per_atom": 102, "band_gap_eV": 0.51, "band_gap_with_spin_orbit_eV": 0.48, "magnetic_order": "none"}, "run_times": {"this_property": ["HSE06 single point with band energies, 2 runs (9 atoms): 6 s (3×3×3 k-mesh, bands at 1 k-point) and 66 s (96 k-points, bands at 2 k-points) on 16 vCPUs.", "HSE06+SOC single point with band energies (9 atoms, 3×3×3 k-mesh, bands at 1 k-point): 55 s on 16 vCPUs (Intel Xeon).", "Together these used 34 vCPU-minutes."]}}